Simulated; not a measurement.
{"formula": "C15H18O7", "space_group": "P2_1", "property": "electric field gradients and quadrupole couplings", "method": {"name": "r²SCAN+rVV10", "program": "dft", "known_error": "In our tests on 74 crystals, 83 quadrupole couplings of various elements lay typically 10% from the measured ones, and within 25% four times in five, though small ones can be far off."}, "notes": ["The gradients are for atoms at rest. Vzz is the tensor's principal value of largest size. A coupling is the size of eQVzz/h, for the isotope's tabulated quadrupole moment Q (Stone, IAEA, INDC(NDS)-0833, 2021). A site's number counts its element's sites in the structure's order.", "Our tests had no ²H. Where water or a CH₃, NH₃ or NH₄ group turns, a measured coupling is an average, and can be far smaller.", "The remaining notes are on the crystal's structure and ground state.", "In a crystal of molecules, the gap in r²SCAN+rVV10 was typically 35 to 45% narrower than by G₀W₀ in our tests."], "caution": "Some of these results are doubtful; see the notes after them.", "values": {"sites": {"C1": {"Vzz_1e21_V_per_m2": 3.13, "asymmetry": 0.48}, "C2": {"Vzz_1e21_V_per_m2": -3.5, "asymmetry": 0.99}, "C3": {"Vzz_1e21_V_per_m2": 2.31, "asymmetry": 1.0}, "C4": {"Vzz_1e21_V_per_m2": -1.26, "asymmetry": 0.62}, "C5": {"Vzz_1e21_V_per_m2": 5.11, "asymmetry": 0.09}, "C6": {"Vzz_1e21_V_per_m2": -0.73, "asymmetry": 0.61}, "C7": {"Vzz_1e21_V_per_m2": 1.15, "asymmetry": 0.52}, "C8": {"Vzz_1e21_V_per_m2": 4.06, "asymmetry": 0.09}, "C9": {"Vzz_1e21_V_per_m2": -3.29, "asymmetry": 0.76}, "C10": {"Vzz_1e21_V_per_m2": 1.06, "asymmetry": 0.55}, "C11": {"Vzz_1e21_V_per_m2": 4.13, "asymmetry": 0.32}, "C12": {"Vzz_1e21_V_per_m2": 3.27, "asymmetry": 0.44}, "C13": {"Vzz_1e21_V_per_m2": -3.52, "asymmetry": 0.75}, "C14": {"Vzz_1e21_V_per_m2": 3.74, "asymmetry": 0.35}, "C15": {"Vzz_1e21_V_per_m2": 2.39, "asymmetry": 0.59}, "H1": {"Vzz_1e21_V_per_m2": 2.68, "asymmetry": 0.03, "isotope": "2H", "quadrupole_coupling_size_MHz": 0.185, "highest_NQR_line_MHz": 0.141}, "H2": {"Vzz_1e21_V_per_m2": 2.79, "asymmetry": 0.06, "isotope": "2H", "quadrupole_coupling_size_MHz": 0.193, "highest_NQR_line_MHz": 0.148}, "H3": {"Vzz_1e21_V_per_m2": 2.87, "asymmetry": 0.04, "isotope": "2H", "quadrupole_coupling_size_MHz": 0.199, "highest_NQR_line_MHz": 0.151}, "H4": {"Vzz_1e21_V_per_m2": 2.74, "asymmetry": 0.09, "isotope": "2H", "quadrupole_coupling_size_MHz": 0.19, "highest_NQR_line_MHz": 0.147}, "H5": {"Vzz_1e21_V_per_m2": 2.64, "asymmetry": 0.02, "isotope": "2H", "quadrupole_coupling_size_MHz": 0.183, "highest_NQR_line_MHz": 0.138}, "H6": {"Vzz_1e21_V_per_m2": 2.76, "asymmetry": 0.09, "isotope": "2H", "quadrupole_coupling_size_MHz": 0.191, "highest_NQR_line_MHz": 0.147}, "H7": {"Vzz_1e21_V_per_m2": 2.66, "asymmetry": 0.01, "isotope": "2H", "quadrupole_coupling_size_MHz": 0.184, "highest_NQR_line_MHz": 0.138}, "H8": {"Vzz_1e21_V_per_m2": 2.72, "asymmetry": 0.04, "isotope": "2H", "quadrupole_coupling_size_MHz": 0.188, "highest_NQR_line_MHz": 0.143}, "H9": {"Vzz_1e21_V_per_m2": 2.74, "asymmetry": 0.09, "isotope": "2H", "quadrupole_coupling_size_MHz": 0.19, "highest_NQR_line_MHz": 0.147}, "H10": {"Vzz_1e21_V_per_m2": 2.55, "asymmetry": 0.04, "isotope": "2H", "quadrupole_coupling_size_MHz": 0.176, "highest_NQR_line_MHz": 0.134}, "H11": {"Vzz_1e21_V_per_m2": 2.77, "asymmetry": 0.05, "isotope": "2H", "quadrupole_coupling_size_MHz": 0.191, "highest_NQR_line_MHz": 0.146}, "H12": {"Vzz_1e21_V_per_m2": 2.83, "asymmetry": 0.05, "isotope": "2H", "quadrupole_coupling_size_MHz": 0.196, "highest_NQR_line_MHz": 0.149}, "H13": {"Vzz_1e21_V_per_m2": 2.58, "asymmetry": 0.1, "isotope": "2H", "quadrupole_coupling_size_MHz": 0.179, "highest_NQR_line_MHz": 0.138}, "H14": {"Vzz_1e21_V_per_m2": 2.89, "asymmetry": 0.04, "isotope": "2H", "quadrupole_coupling_size_MHz": 0.2, "highest_NQR_line_MHz": 0.152}, "H15": {"Vzz_1e21_V_per_m2": 2.87, "asymmetry": 0.18, "isotope": "2H", "quadrupole_coupling_size_MHz": 0.198, "highest_NQR_line_MHz": 0.158}, "H16": {"Vzz_1e21_V_per_m2": 2.6, "asymmetry": 0.07, "isotope": "2H", "quadrupole_coupling_size_MHz": 0.18, "highest_NQR_line_MHz": 0.138}, "H17": {"Vzz_1e21_V_per_m2": 2.58, "asymmetry": 0.05, "isotope": "2H", "quadrupole_coupling_size_MHz": 0.178, "highest_NQR_line_MHz": 0.136}, "H18": {"Vzz_1e21_V_per_m2": 3.2, "asymmetry": 0.17, "isotope": "2H", "quadrupole_coupling_size_MHz": 0.221, "highest_NQR_line_MHz": 0.175}, "O1": {"Vzz_1e21_V_per_m2": -14.4, "asymmetry": 0.02, "Vzz_axis": "at 89° to its shortest bond (to C)", "isotope": "17O", "quadrupole_coupling_size_MHz": 8.94, "highest_NQR_line_MHz": 2.68}, "O2": {"Vzz_1e21_V_per_m2": 15.2, "asymmetry": 0.34, "Vzz_axis": "at 34° to its shortest bond (to C)", "isotope": "17O", "quadrupole_coupling_size_MHz": 9.43, "highest_NQR_line_MHz": 2.77}, "O3": {"Vzz_1e21_V_per_m2": 14.4, "asymmetry": 0.55, "Vzz_axis": "at 38° to its shortest bond (to C)", "isotope": "17O", "quadrupole_coupling_size_MHz": 8.93, "highest_NQR_line_MHz": 2.54}, "O4": {"Vzz_1e21_V_per_m2": 14.9, "asymmetry": 0.96, "Vzz_axis": "at 51° to the line to its nearest atom, an H", "isotope": "17O", "quadrupole_coupling_size_MHz": 9.24, "highest_NQR_line_MHz": 2.46}, "O5": {"Vzz_1e21_V_per_m2": -18.2, "asymmetry": 0.86, "Vzz_axis": "at 90° to its shortest bond (to C)", "isotope": "17O", "quadrupole_coupling_size_MHz": 11.3, "highest_NQR_line_MHz": 3.06}, "O6": {"Vzz_1e21_V_per_m2": -14.2, "asymmetry": 0.07, "Vzz_axis": "at 89° to its shortest bond (to C)", "isotope": "17O", "quadrupole_coupling_size_MHz": 8.77, "highest_NQR_line_MHz": 2.63}, "O7": {"Vzz_1e21_V_per_m2": -15.7, "asymmetry": 0.93, "Vzz_axis": "at 87° to the line to its nearest atom, an H", "isotope": "17O", "quadrupole_coupling_size_MHz": 9.74, "highest_NQR_line_MHz": 2.6}}}, "structure": {"cell": {"a": 9.707, "b": 7.444, "c": 10.31, "beta": 107.59}, "sites": [["C", "2a", 0.0032, 0, 0.1703], ["C", "2a", 0.0358, 0.6533, 0.3441], ["C", "2a", 0.0793, 0.1446, 0.1582], ["C", "2a", 0.0817, 0.8293, 0.1598], ["C", "2a", 0.1443, 0.1848, 0.5473], ["C", "2a", 0.1529, 0.7493, 0.3037], ["C", "2a", 0.1944, 0.8924, 0.0924], ["C", "2a", 0.2191, 0.0928, 0.132], ["C", "2a", 0.2769, 0.6241, 0.3023], ["C", "2a", 0.2977, 0.7316, 0.7325], ["C", "2a", 0.3253, 0.7717, 0.1191], ["C", "2a", 0.3503, 0.1408, 0.2464], ["C", "2a", 0.3637, 0.2871, 0.0572], ["C", "2a", 0.4259, 0.8401, 0.7207], ["C", "2a", 0.4344, 0.2532, 0.203], ["H", "2a", 0.0116, 0.7262, 0.0986], ["H", "2a", 0.0533, 0.2829, 0.1738], ["H", "2a", 0.0985, 0.5016, 0.8065], ["H", "2a", 0.1198, 0.0513, 0.5035], ["H", "2a", 0.1414, 0.8949, -0.0176], ["H", "2a", 0.1665, 0.2787, 0.4754], ["H", "2a", 0.1979, 0.8569, 0.3762], ["H", "2a", 0.1967, 0.8002, 0.6809], ["H", "2a", 0.2352, 0.178, 0.6405], ["H", "2a", 0.2363, 0.5095, 0.2342], ["H", "2a", 0.2987, 0.5978, 0.689], ["H", "2a", 0.3055, 0.7147, 0.8396], ["H", "2a", 0.2955, 0.6502, 0.0566], ["H", "2a", 0.3677, 0.0911, 0.3488], ["H", "2a", 0.3779, 0.6606, 0.4922], ["H", "2a", 0.4141, 0.8365, 0.0931], ["H", "2a", 0.4236, 0.9746, 0.7636], ["H", "2a", 0.4987, 0.9251, 0.5722], ["O", "2a", 0.0086, 0.0048, 0.6957], ["O", "2a", 0.0195, 0.2567, 0.5782], ["O", "2a", 0.2388, 0.1916, 0.0172], ["O", "2a", 0.3474, 0.5553, 0.4311], ["O", "2a", 0.3805, 0.7204, 0.2587], ["O", "2a", 0.4002, 0.385, 0.9798], ["O", "2a", 0.4148, 0.856, 0.5795]], "relaxed_in": "r²SCAN+rVV10", "starting_structure": "a measured one from the Crystallography Open Database"}, "ground_state": {"method": "r²SCAN+rVV10", "program": "dft", "energy_above_hull_meV_per_atom": 223, "magnetic_order": "none"}, "notes_on_the_results": {"notes": ["By Löwdin's projections, O2's p orbital along the axis of Vzz holds 1.27 electrons, and the two across it 1.70 each on average; O5's p orbital along the axis of Vzz holds 1.88 electrons, and the two across it 1.43 each on average; O7's p orbital along the axis of Vzz holds 1.91 electrons, and the two across it 1.50 each on average. These counts move charge from anions to cations, so they compare only between sites with like neighbours, and to about 0.03 electron. In our tests such counts followed large changes of a gradient, but not always those of about 10%.", "Where the asymmetry is near 1, Vzz's sign and axis say little.", "The remaining notes are on the crystal's structure and ground state.", "Its volume ends 5% smaller than in the measured structure from which it began. The calculation leaves out thermal and zero-point expansion."]}, "run_times": {"this_property": ["r²SCAN+rVV10 single point with electric field gradients (80 atoms, 60 k-points): 38 s on 16 vCPUs (Intel Xeon).", "r²SCAN+rVV10 single point (80 atoms, 60 k-points): 88 s on 16 vCPUs (Intel Xeon).", "Together these used 34 vCPU-minutes."]}}